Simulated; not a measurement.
{"formula": "Tb3CoGaS7", "space_group": "P6_3", "property": "effective masses", "method": {"name": "r²SCAN without spin–orbit coupling or phonons, as the bare bands' conductivity masses, averaged over each edge's carriers at 300 K", "program": "Our DFT code and BoltzTraP2 26.3.1", "known_error": "We have no test on magnets or on bands as narrow as its electrons' and holes', whose masses depend strongly on the functional, and whose real carriers often hop as small polarons."}, "notes": ["A carrier's mass is the harmonic mean over directions.", "The distance to the next band is the least at one k-point, among the states within 0.1 eV of the edge.", "The masses are averaged over magnetic domains.", "Real 4f levels, which are left out, can lie within the gap, and then take the place of a band edge.", "The moments are held in their order, which a real crystal may have lost at 300 K. Another order, even of nearly the same energy, can halve or double a heavy mass.", "The remaining notes are on the crystal's structure and ground state.", "Tb is calculated as trivalent, with its 4f electrons held in the core, so their moment and levels are left out. Its PAW file is pslibrary's, regenerated with an added f projector that was set by agreement with VASP.", "r²SCAN can choose the wrong magnetic order, or give one to a crystal that really has none."], "caution": "Some of these results are doubtful; see the notes after them.", "values": {"electron_mass_mₑ": 7.5, "electron_masses_by_direction_mₑ": {"in the ab plane": 27, "along c": 3.1}, "electron_density_of_states_mass_mₑ": 4.4, "effective_density_of_conduction_states_at_300_K_per_cm3": 2.3e+20, "distance_to_the_next_conduction_band_of_its_spin_eV": 0.48, "hole_mass_mₑ": 5.0, "hole_masses_by_direction_mₑ": {"in the ab plane": 11, "along c": 2.4}, "hole_density_of_states_mass_mₑ": 4.5, "effective_density_of_valence_states_at_300_K_per_cm3": 2.4e+20, "distance_to_the_next_valence_band_of_its_spin_eV": 0.01}, "structure": {"cell": {"a": 9.619, "c": 6.15}, "sites": [["Tb", "6c", 0.1561, 0.3769, 0], ["Co", "2a", 0, 0, 0.1747], ["Ga", "2b", "1/3", "2/3", 0.5739], ["S", "2b", "1/3", "2/3", 0.2093], ["S", "6c", 0.0885, 0.5673, 0.7301], ["S", "6c", 0.1021, 0.2351, 0.4094]], "relaxed_in": "r²SCAN", "starting_structure": "a measured one from the Crystallography Open Database"}, "ground_state": {"method": "r²SCAN", "program": "our DFT code", "energy_above_hull_meV_per_atom": 24, "magnetic_order_without_4f_moments": "antiferromagnetic", "kind_of_order_is_decided_in_this_method": false}, "notes_on_the_results": {"notes": ["The gap of these bands, 0.67 eV, is well under HSE06's, 1.89, but HSE06 can overstate the gaps of such compounds, so either may be the nearer.", "The magnetic cell is twice as large as the crystal's primitive cell. That folds the bands, so the next band can be the same one, brought from another wavevector.", "The remaining notes are on the crystal's structure and ground state.", "In its magnetic order, a distortion shifts atoms by up to 0.02 Å, which is averaged out in the structure that is given.", "Without a U, the gap in r²SCAN of a compound with moments on an open d shell can be several times too narrow."]}, "run_times": {"this_property": ["Our DFT code, r²SCAN single point with band energies, 7 runs (48 atoms, 40 k-points, spin-polarised): from 2.0 min (bands at 21 k-points) to 9.0 min (bands at 177 k-points) on 16 vCPUs (AMD EPYC), summing to 52 min.", "BoltzTraP2, band interpolation and Boltzmann transport (48 atoms, 16 bands, 321 irreducible k-points): 5 s on 4 vCPUs (Intel Xeon).", "Together these used 14 vCPU-hours."]}}